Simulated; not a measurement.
{"formula": "La2ScTiO6", "space_group": "P2_1/c", "property": "infrared spectrum", "method": {"name": "r²SCAN+U (U = 1.4 eV on Ti), from the harmonic vibrations at Γ and the Born charges, with those charges from Berry phases, and with the electronic permittivity in HSE06", "program": "dft", "known_error": "In our tests of r²SCAN on 200 measured infrared and Raman lines of 41 crystals, half of the frequencies were within 1.6% and nine in ten within 7%, soft ones worst, but no intensity was compared with a measurement; none of those tests was on a magnet."}, "notes": ["In our tests HSE06's electronic permittivity was 5% below the measured one in MnO, and 7 to 25% below PBEsol+U's in four oxides.", "By symmetry, the optical modes are 12Ag + 12Bg, seen in Raman spectra alone; and 17Au + 16Bu, seen in infrared spectra alone.", "Only a few kinds of bond are examined in naming a mode's motion, so it may also stretch others.", "The lines are at their harmonic, transverse frequencies. Stability away from Γ wasn't calculated. Intensities are areas, averaged over directions and for a mole of the formula as it's written. A relative one has the largest as 100, and is null where symmetry forbids the line. Brackets give the direction of the field that is absorbed. Only the main shares of the kinetic energy are given.", "The remaining notes are on the crystal's structure and ground state.", "r²SCAN+U can choose the wrong magnetic order, or give one to a crystal that really has none.", "A U can give moments to a compound with one d electron that really has none, as it does the metal SrVO₃, and VO₂, whose ions really pair."], "caution": "Some of these results are doubtful; see the notes after them.", "values": {"infrared_active_lines": 33, "strongest_line_cm-1": 317, "its_intensity_km_per_mol": 1511, "total_intensity_km_per_mol": 11035, "highest_polar_longitudinal_frequency_cm-1": 676, "lines": [{"frequency_cm-1": 89, "symmetry": "Au (∥ b)", "relative_intensity": 0, "raman_active": false, "kinetic_energy": "La 94%"}, {"frequency_cm-1": 97, "symmetry": "Ag", "relative_intensity": null, "raman_active": true, "kinetic_energy": "La 96%"}, {"frequency_cm-1": 101, "symmetry": "Bg", "relative_intensity": null, "raman_active": true, "kinetic_energy": "La 97%"}, {"frequency_cm-1": 111, "symmetry": "Au (∥ b)", "relative_intensity": 3, "raman_active": false, "kinetic_energy": "La 84%"}, {"frequency_cm-1": 111, "symmetry": "Bu (⊥ b)", "relative_intensity": 1, "raman_active": false, "kinetic_energy": "La 87%"}, {"frequency_cm-1": 121, "symmetry": "Ag", "relative_intensity": null, "raman_active": true, "kinetic_energy": "La 82%, O 18%"}, {"frequency_cm-1": 129, "symmetry": "Ag", "relative_intensity": null, "raman_active": true, "kinetic_energy": "La 93%"}, {"frequency_cm-1": 142, "symmetry": "Bg", "relative_intensity": null, "raman_active": true, "kinetic_energy": "La 99%"}, {"frequency_cm-1": 149, "symmetry": "Bg", "relative_intensity": null, "raman_active": true, "kinetic_energy": "La 85%, O 15%"}, {"frequency_cm-1": 150, "symmetry": "Bu (⊥ b)", "relative_intensity": 47, "raman_active": false, "kinetic_energy": "O 51%, La 31%"}, {"frequency_cm-1": 166, "symmetry": "Bu (⊥ b)", "relative_intensity": 48, "raman_active": false, "kinetic_energy": "O 42%, La 35%"}, {"frequency_cm-1": 167, "symmetry": "Au (∥ b)", "relative_intensity": 31, "raman_active": false, "kinetic_energy": "O 44%, La 23%, Sc 20%"}, {"frequency_cm-1": 173, "symmetry": "Au (∥ b)", "relative_intensity": 20, "raman_active": false, "kinetic_energy": "O 42%, Ti 25%, La 22%"}, {"frequency_cm-1": 177, "symmetry": "Bg", "relative_intensity": null, "raman_active": true, "kinetic_energy": "O 93%"}, {"frequency_cm-1": 187, "symmetry": "Bu (⊥ b)", "relative_intensity": 6, "raman_active": false, "kinetic_energy": "Ti 33%, O 32%, Sc 29%"}, {"frequency_cm-1": 192, "symmetry": "Ag", "relative_intensity": null, "raman_active": true, "kinetic_energy": "O 77%, La 23%"}, {"frequency_cm-1": 203, "symmetry": "Bg", "relative_intensity": null, "raman_active": true, "kinetic_energy": "O 98%"}, {"frequency_cm-1": 221, "symmetry": "Au (∥ b)", "relative_intensity": 0, "raman_active": false, "kinetic_energy": "Ti 50%, O 40%"}, {"frequency_cm-1": 241, "symmetry": "Au (∥ b)", "relative_intensity": 11, "raman_active": false, "kinetic_energy": "Sc 49%, O 48%"}, {"frequency_cm-1": 253, "symmetry": "Bu (⊥ b)", "relative_intensity": 4, "raman_active": false, "kinetic_energy": "O 72%"}, {"frequency_cm-1": 267, "symmetry": "Au (∥ b)", "relative_intensity": 3, "raman_active": false, "kinetic_energy": "O 81%"}, {"frequency_cm-1": 267, "symmetry": "Ag", "relative_intensity": null, "raman_active": true, "kinetic_energy": "O 100%"}, {"frequency_cm-1": 280, "symmetry": "Bg", "relative_intensity": null, "raman_active": true, "kinetic_energy": "O 98%"}, {"frequency_cm-1": 288, "symmetry": "Ag", "relative_intensity": null, "raman_active": true, "kinetic_energy": "O 96%"}, {"frequency_cm-1": 292, "symmetry": "Au (∥ b)", "relative_intensity": 27, "raman_active": false, "kinetic_energy": "O 61%, Ti 21%, Sc 18%"}, {"frequency_cm-1": 296, "symmetry": "Bu (⊥ b)", "relative_intensity": 36, "raman_active": false, "kinetic_energy": "O 48%, Ti 30%, Sc 19%"}, {"frequency_cm-1": 298, "symmetry": "Bu (⊥ b)", "relative_intensity": 20, "raman_active": false, "kinetic_energy": "O 69%, Sc 21%"}, {"frequency_cm-1": 313, "symmetry": "Au (∥ b)", "relative_intensity": 9, "raman_active": false, "kinetic_energy": "O 54%, Ti 23%, Sc 19%"}, {"frequency_cm-1": 317, "symmetry": "Au (∥ b)", "relative_intensity": 43, "raman_active": false, "kinetic_energy": "O 50%, Sc 45%"}, {"frequency_cm-1": 317, "symmetry": "Bu (⊥ b)", "relative_intensity": 100, "raman_active": false, "kinetic_energy": "O 62%, Sc 30%"}, {"frequency_cm-1": 324, "symmetry": "Bg", "relative_intensity": null, "raman_active": true, "kinetic_energy": "O 97%"}, {"frequency_cm-1": 326, "symmetry": "Bu (⊥ b)", "relative_intensity": 96, "raman_active": false, "kinetic_energy": "O 53%, Sc 32%"}, {"frequency_cm-1": 327, "symmetry": "Ag", "relative_intensity": null, "raman_active": true, "kinetic_energy": "O 99%"}, {"frequency_cm-1": 330, "symmetry": "Au (∥ b)", "relative_intensity": 31, "raman_active": false, "kinetic_energy": "O 56%, Ti 42%"}, {"frequency_cm-1": 351, "symmetry": "Au (∥ b)", "relative_intensity": 0, "raman_active": false, "kinetic_energy": "Sc 48%, Ti 38%"}, {"frequency_cm-1": 354, "symmetry": "Ag", "relative_intensity": null, "raman_active": true, "kinetic_energy": "O 99%", "motion": "stretches Ti–O"}, {"frequency_cm-1": 358, "symmetry": "Bu (⊥ b)", "relative_intensity": 11, "raman_active": false, "kinetic_energy": "Ti 57%, Sc 36%"}, {"frequency_cm-1": 372, "symmetry": "Bu (⊥ b)", "relative_intensity": 41, "raman_active": false, "kinetic_energy": "Ti 50%, Sc 29%, O 20%"}, {"frequency_cm-1": 377, "symmetry": "Bu (⊥ b)", "relative_intensity": 6, "raman_active": false, "kinetic_energy": "O 35%, Sc 33%, Ti 27%"}, {"frequency_cm-1": 394, "symmetry": "Ag", "relative_intensity": null, "raman_active": true, "kinetic_energy": "O 100%"}, {"frequency_cm-1": 404, "symmetry": "Bg", "relative_intensity": null, "raman_active": true, "kinetic_energy": "O 99%"}, {"frequency_cm-1": 417, "symmetry": "Au (∥ b)", "relative_intensity": 7, "raman_active": false, "kinetic_energy": "O 37%, Ti 32%, Sc 26%"}, {"frequency_cm-1": 424, "symmetry": "Ag", "relative_intensity": null, "raman_active": true, "kinetic_energy": "O 100%"}, {"frequency_cm-1": 430, "symmetry": "Bu (⊥ b)", "relative_intensity": 2, "raman_active": false, "kinetic_energy": "O 82%"}, {"frequency_cm-1": 459, "symmetry": "Bg", "relative_intensity": null, "raman_active": true, "kinetic_energy": "O 99%", "motion": "stretches Ti–O and Sc–O"}, {"frequency_cm-1": 466, "symmetry": "Au (∥ b)", "relative_intensity": 14, "raman_active": false, "kinetic_energy": "O 92%", "motion": "stretches Sc–O and Ti–O"}, {"frequency_cm-1": 467, "symmetry": "Bu (⊥ b)", "relative_intensity": 2, "raman_active": false, "kinetic_energy": "O 93%", "motion": "stretches Sc–O and Ti–O"}, {"frequency_cm-1": 470, "symmetry": "Ag", "relative_intensity": null, "raman_active": true, "kinetic_energy": "O 100%", "motion": "stretches Ti–O and Sc–O"}, {"frequency_cm-1": 474, "symmetry": "Bg", "relative_intensity": null, "raman_active": true, "kinetic_energy": "O 100%"}, {"frequency_cm-1": 481, "symmetry": "Au (∥ b)", "relative_intensity": 34, "raman_active": false, "kinetic_energy": "O 92%", "motion": "stretches Ti–O and Sc–O"}, {"frequency_cm-1": 489, "symmetry": "Au (∥ b)", "relative_intensity": 2, "raman_active": false, "kinetic_energy": "O 94%", "motion": "stretches Ti–O and Sc–O"}, {"frequency_cm-1": 498, "symmetry": "Bu (⊥ b)", "relative_intensity": 42, "raman_active": false, "kinetic_energy": "O 96%", "motion": "stretches Ti–O and Sc–O"}, {"frequency_cm-1": 511, "symmetry": "Bu (⊥ b)", "relative_intensity": 33, "raman_active": false, "kinetic_energy": "O 95%", "motion": "stretches Ti–O and Sc–O"}, {"frequency_cm-1": 521, "symmetry": "Au (∥ b)", "relative_intensity": 0, "raman_active": false, "kinetic_energy": "O 68%, Ti 16%, Sc 15%"}, {"frequency_cm-1": 615, "symmetry": "Bg", "relative_intensity": null, "raman_active": true, "kinetic_energy": "O 97%", "motion": "stretches Sc–O and Ti–O"}, {"frequency_cm-1": 640, "symmetry": "Bg", "relative_intensity": null, "raman_active": true, "kinetic_energy": "O 100%", "motion": "stretches Ti–O and Sc–O"}, {"frequency_cm-1": 672, "symmetry": "Ag", "relative_intensity": null, "raman_active": true, "kinetic_energy": "O 100%", "motion": "stretches Ti–O and Sc–O"}]}, "structure": {"cell": {"a": 5.665, "b": 5.725, "c": 9.752, "beta": 124.97}, "sites": [["La", "4e", 0.2623, 0.0487, 0.7521], ["Sc", "2a", 0, 0, 0], ["Ti", "2d", 0.5, 0, 0.5], ["O", "4e", 0.162, 0.0199, 0.2539], ["O", "4e", 0.2524, 0.7006, 0.045], ["O", "4e", 0.3456, 0.2062, 0.0509]], "relaxed_in": "r²SCAN+U (U = 1.4 eV on Ti)", "starting_structure": "a calculated one from the Alexandria database"}, "ground_state": {"method": "r²SCAN+U", "program": "dft", "energy_above_hull_meV_per_atom": 3, "magnetic_order": "ferromagnetic", "kind_of_order_is_decided_in_this_method": false}, "notes_on_the_results": {"notes": ["The second strongest line, at 326 cm⁻¹, is 96% as strong as the strongest, so a small error could make them change places.", "The Born charges, as means over directions and each element's atoms, are 4.28 for La, 4.18 for Sc, 3.50 for Ti and −2.71 for O. A line's dipole needn't follow from the mean Born charges, since their principal values run from −3.47 to −1.96 for O.", "The remaining notes are on the crystal's structure and ground state.", "The magnetic order is undecided, since the lowest states are too close to rank with confidence.", "The gap depends on the order: in r²SCAN+U and on the same k-points, another state, with opposed spins and no net moment, has a gap that is 0.15 eV wider."]}, "run_times": {"this_property": ["r²SCAN+U finite-difference Γ-point phonons with their ground state (20 atoms, 96 k-points, spin-polarised): 33 min on 16 vCPUs (Intel Xeon).", "r²SCAN+U single point with Berry-phase polarisation, 31 runs (20 atoms, 245 k-points, spin-polarised): 57 s to 4.2 min each on 16 vCPUs, summing to 79 min.", "HSE06 single point (20 atoms, 36 k-points, spin-polarised): 7.6 min on 16 vCPUs (Intel Xeon).", "HSE06 DFPT permittivity and Born charges with their ground state (20 atoms, 36 k-points, further k-points of its own for the field's response, spin-polarised): 15 min on 32 vCPUs (Intel Xeon).", "Together these used 40 vCPU-hours."]}}